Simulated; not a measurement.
{"formula": "Sr2Ga2O5", "space_group": "Pbca", "property": "phonon spectrum", "method": {"name": "harmonic phonons by finite displacements in r²SCAN", "program": "The DFT code for the forces and phonopy 4.13 for the interpolation, with our own scripts for the force constants and sums", "known_error": "In our tests of r²SCAN on insulators without moments, the highest optical frequency at Γ, without any longitudinal shift, was typically 1.3% from the measured one (91 crystals) and the entropy at 298 K 1.2% (62), with nine in ten within about 6 and 4%, but one soft polar mode was 30% too low."}, "notes": ["The force constants are from frozen waves at 8 distinct wavevectors, on a superlattice that is at least 19 Å across.", "The LO–TO splitting is from Born charges and ε∞ found by perturbation theory with r²SCAN.", "The sums over the modes are given whether or not the crystal survives to each temperature, and leave out anharmonicity and thermal expansion.", "An instability between the calculated wavevectors could be missed, as could a weak one to a uniform strain.", "The Debye temperature is that of a Debye spectrum with the same mean frequency, and can lie far from the usual one, which rests on the sound waves.", "The dispersion's lines are in the reciprocal axes of the conventional cell, and run from Γ up to the wave that doubles the primitive cell. A point with * is interpolated, which is least sure for the lowest branches, and can make a real mode imaginary. At ζ = 0 the longitudinal modes have their shift for that direction. Only the lowest and the highest modes are listed, and … stands for the rest.", "Wavevectors q are in the reciprocal axes of the conventional cell.", "The remaining notes are on the crystal's structure and ground state.", "The measured crystal that matches it was made under high pressure, and may be only metastable at normal pressure.", "The gap in r²SCAN is typically 20 to 30% too narrow, by our tests."], "values": {"has_imaginary_modes": false, "highest_frequency_cm-1": 753, "optical_frequencies_at_gamma_cm-1": [51, 70, 73, 75, 76, 77, 77, 79, 83, 83, 84, 88, 88, 89, 90, 91, 93, 93, 95, 96, 96, 96, 103, 106, 113, 113, 115, 115, 116, 116, 121, 125, 126, 126, 128, 131, 133, 134, 137, 138, 138, 138, 140, 140, 141, 142, 143, 148, 149, 152, 153, 154, 157, 159, 159, 160, 161, 166, 168, 169, 169, 170, 170, 170, 171, 172, 173, 177, 184, 184, 185, 186, 186, 191, 193, 194, 194, 195, 195, 197, 199, 201, 204, 204, 205, 209, 211, 218, 220, 220, 221, 223, 224, 228, 229, 230, 232, 233, 235, 237, 240, 250, 258, 259, 263, 265, 267, 276, 279, 282, 283, 284, 284, 284, 287, 291, 294, 304, 304, 305, 309, 311, 313, 314, 314, 320, 321, 324, 329, 330, 330, 337, 340, 345, 345, 353, 353, 353, 360, 367, 368, 370, 372, 373, 392, 397, 398, 398, 421, 435, 441, 448, 452, 454, 455, 458, 462, 462, 462, 463, 466, 470, 471, 473, 480, 489, 495, 500, 502, 507, 511, 514, 519, 589, 589, 590, 597, 601, 604, 609, 610, 611, 612, 615, 616, 616, 616, 618, 623, 632, 632, 641, 649, 650, 659, 660, 670, 671, 672, 674, 680, 704, 714, 716, 717, 728, 730, 731, 733, 733, 736, 746, 753], "frequencies_at_zone_boundary_cm-1": {"q = (0, 1/2, 0)": [45, 45, 49, 49, 69, 69, 72, 72, 76, 76, 80, 80, 82, 82, 83, 83, 88, 88, 90, 90, 95, 95, 99, 99, 105, 105, 109, 109, 113, 113, 118, 118, 118, 118, 119, 119, 125, 125, 130, 130, 131, 131, 134, 134, 139, 139, 142, 142, 146, 146, 150, 150, 152, 152, 155, 155, 159, 159, 161, 161, 164, 164, 167, 167, 170, 170, 175, 175, 177, 177, 178, 178, 182, 182, 189, 189, 193, 193, 195, 195, 196, 196, 200, 200, 204, 204, 209, 209, 215, 215, 220, 220, 224, 224, 225, 225, 230, 230, 233, 233, 235, 235, 239, 239, 255, 255, 263, 263, 269, 269, 277, 277, 279, 279, 279, 279, 290, 290, 293, 293, 304, 304, 307, 307, 312, 312, 314, 314, 320, 320, 324, 324, 328, 328, 341, 341, 347, 347, 354, 354, 358, 358, 369, 369, 377, 377, 381, 381, 384, 384, 408, 408, 437, 437, 451, 451, 451, 451, 460, 460, 467, 467, 470, 470, 476, 476, 477, 477, 498, 498, 504, 504, 507, 507, 527, 527, 589, 589, 594, 594, 603, 603, 606, 606, 614, 614, 616, 616, 622, 622, 623, 623, 638, 638, 652, 652, 656, 656, 667, 667, 671, 671, 688, 688, 709, 709, 719, 719, 728, 728, 731, 731, 735, 735, 750, 750], "q = (1/2, 0, 0)": [49, 49, 59, 59, 68, 68, 72, 72, 73, 73, 81, 81, 87, 87, 89, 89, 92, 92, 95, 95, 98, 98, 100, 100, 101, 101, 105, 105, 109, 109, 110, 110, 113, 113, 119, 119, 120, 120, 128, 128, 130, 130, 132, 132, 136, 136, 148, 148, 148, 148, 152, 152, 155, 155, 155, 155, 157, 157, 159, 159, 165, 165, 169, 169, 170, 170, 175, 175, 175, 175, 178, 178, 184, 184, 187, 187, 191, 191, 195, 195, 199, 199, 202, 202, 205, 205, 207, 207, 208, 208, 215, 215, 220, 220, 225, 225, 230, 230, 234, 234, 237, 237, 244, 244, 259, 259, 260, 260, 267, 267, 271, 271, 274, 274, 289, 289, 297, 297, 302, 302, 306, 306, 307, 307, 309, 309, 312, 312, 319, 319, 321, 321, 335, 335, 335, 335, 357, 357, 358, 358, 361, 361, 370, 370, 376, 376, 388, 388, 392, 392, 412, 412, 452, 452, 454, 454, 457, 457, 461, 461, 464, 464, 464, 464, 467, 467, 473, 473, 491, 491, 497, 497, 511, 511, 528, 528, 595, 595, 598, 598, 605, 605, 610, 610, 612, 612, 614, 614, 618, 618, 630, 630, 635, 635, 638, 638, 655, 655, 664, 664, 676, 676, 678, 678, 711, 711, 718, 718, 730, 730, 730, 730, 744, 744, 747, 747], "q = (0, 0, 1/2)": [52, 52, 58, 58, 70, 70, 73, 73, 82, 82, 82, 82, 84, 84, 89, 89, 93, 93, 94, 94, 94, 94, 96, 96, 103, 103, 106, 106, 108, 108, 111, 111, 112, 112, 114, 114, 119, 119, 130, 130, 131, 131, 139, 139, 139, 139, 141, 141, 147, 147, 151, 151, 155, 155, 156, 156, 158, 158, 160, 160, 165, 165, 167, 167, 173, 173, 174, 174, 174, 174, 178, 178, 185, 185, 187, 187, 188, 188, 193, 193, 200, 200, 203, 203, 205, 205, 209, 209, 212, 212, 213, 213, 220, 220, 221, 221, 227, 227, 239, 239, 240, 240, 241, 241, 248, 248, 259, 259, 272, 272, 278, 278, 282, 282, 288, 288, 294, 294, 295, 295, 299, 299, 301, 301, 312, 312, 319, 319, 325, 325, 328, 328, 338, 338, 345, 345, 347, 347, 356, 356, 364, 364, 364, 364, 376, 376, 384, 384, 403, 403, 411, 411, 443, 443, 445, 445, 455, 455, 461, 461, 466, 466, 466, 466, 470, 470, 471, 471, 492, 492, 507, 507, 511, 511, 517, 517, 589, 589, 592, 592, 602, 602, 611, 611, 613, 613, 614, 614, 620, 620, 629, 629, 637, 637, 650, 650, 657, 657, 660, 660, 674, 674, 678, 678, 713, 713, 720, 720, 731, 731, 734, 734, 738, 738, 748, 748], "q = (1/2, 0, 1/2)": [58, 58, 58, 58, 69, 69, 69, 69, 77, 77, 77, 77, 84, 84, 84, 84, 91, 91, 91, 91, 95, 95, 95, 95, 103, 103, 103, 103, 114, 114, 114, 114, 125, 125, 125, 125, 126, 126, 126, 126, 136, 136, 136, 136, 140, 140, 140, 140, 144, 144, 144, 144, 153, 153, 153, 153, 155, 155, 155, 155, 164, 164, 164, 164, 174, 174, 174, 174, 182, 182, 182, 182, 184, 184, 184, 184, 193, 193, 193, 193, 196, 196, 196, 196, 210, 210, 210, 210, 214, 214, 214, 214, 222, 222, 222, 222, 232, 232, 232, 232, 242, 242, 242, 242, 259, 259, 259, 259, 271, 271, 271, 271, 284, 284, 284, 284, 287, 287, 287, 287, 306, 306, 306, 306, 316, 316, 316, 316, 323, 323, 323, 323, 337, 337, 337, 337, 353, 353, 353, 353, 369, 369, 369, 369, 381, 381, 381, 381, 403, 403, 403, 403, 453, 453, 453, 453, 459, 459, 459, 459, 464, 464, 464, 464, 467, 467, 467, 467, 496, 496, 496, 496, 517, 517, 517, 517, 595, 595, 595, 595, 609, 609, 609, 609, 612, 612, 612, 612, 627, 627, 627, 627, 636, 636, 636, 636, 657, 657, 657, 657, 679, 679, 679, 679, 713, 713, 713, 713, 736, 736, 736, 736, 742, 742, 742, 742], "q = (1/2, 1/2, 0)": [59, 59, 59, 59, 72, 72, 72, 72, 74, 74, 74, 74, 83, 83, 83, 83, 92, 92, 92, 92, 97, 97, 97, 97, 103, 103, 103, 103, 109, 109, 109, 109, 117, 117, 117, 117, 127, 127, 127, 127, 132, 132, 132, 132, 145, 145, 145, 145, 151, 151, 151, 151, 156, 156, 156, 156, 157, 157, 157, 157, 163, 163, 163, 163, 171, 171, 171, 171, 178, 178, 178, 178, 183, 183, 183, 183, 193, 193, 193, 193, 201, 201, 201, 201, 204, 204, 204, 204, 214, 214, 214, 214, 223, 223, 223, 223, 234, 234, 234, 234, 240, 240, 240, 240, 260, 260, 260, 260, 270, 270, 270, 270, 276, 276, 276, 276, 300, 300, 300, 300, 307, 307, 307, 307, 314, 314, 314, 314, 324, 324, 324, 324, 336, 336, 336, 336, 348, 348, 348, 348, 367, 367, 367, 367, 377, 377, 377, 377, 398, 398, 398, 398, 448, 448, 448, 448, 459, 459, 459, 459, 465, 465, 465, 465, 474, 474, 474, 474, 499, 499, 499, 499, 519, 519, 519, 519, 597, 597, 597, 597, 601, 601, 601, 601, 614, 614, 614, 614, 626, 626, 626, 626, 641, 641, 641, 641, 660, 660, 660, 660, 676, 676, 676, 676, 715, 715, 715, 715, 729, 729, 729, 729, 745, 745, 745, 745], "q = (0, 1/2, 1/2)": [60, 60, 60, 60, 70, 70, 70, 70, 77, 77, 77, 77, 84, 84, 84, 84, 90, 90, 90, 90, 100, 100, 100, 100, 103, 103, 103, 103, 111, 111, 111, 111, 114, 114, 114, 114, 128, 128, 128, 128, 135, 135, 135, 135, 142, 142, 142, 142, 150, 150, 150, 150, 156, 156, 156, 156, 160, 160, 160, 160, 163, 163, 163, 163, 170, 170, 170, 170, 174, 174, 174, 174, 183, 183, 183, 183, 197, 197, 197, 197, 202, 202, 202, 202, 207, 207, 207, 207, 211, 211, 211, 211, 222, 222, 222, 222, 234, 234, 234, 234, 239, 239, 239, 239, 255, 255, 255, 255, 274, 274, 274, 274, 286, 286, 286, 286, 295, 295, 295, 295, 300, 300, 300, 300, 316, 316, 316, 316, 328, 328, 328, 328, 337, 337, 337, 337, 353, 353, 353, 353, 365, 365, 365, 365, 376, 376, 376, 376, 396, 396, 396, 396, 443, 443, 443, 443, 458, 458, 458, 458, 467, 467, 467, 467, 478, 478, 478, 478, 500, 500, 500, 500, 515, 515, 515, 515, 591, 591, 591, 591, 604, 604, 604, 604, 615, 615, 615, 615, 626, 626, 626, 626, 646, 646, 646, 646, 655, 655, 655, 655, 678, 678, 678, 678, 716, 716, 716, 716, 733, 733, 733, 733, 742, 742, 742, 742], "q = (1/2, 1/2, 1/2)": [66, 66, 66, 66, 68, 68, 68, 68, 70, 70, 70, 70, 76, 76, 76, 76, 89, 89, 89, 89, 90, 90, 90, 90, 103, 103, 103, 103, 117, 117, 117, 117, 128, 128, 128, 128, 131, 131, 131, 131, 140, 140, 140, 140, 142, 142, 142, 142, 152, 152, 152, 152, 152, 152, 152, 152, 162, 162, 162, 162, 162, 162, 162, 162, 168, 168, 168, 168, 176, 176, 176, 176, 180, 180, 180, 180, 192, 192, 192, 192, 199, 199, 199, 199, 205, 205, 205, 205, 219, 219, 219, 219, 221, 221, 221, 221, 233, 233, 233, 233, 240, 240, 240, 240, 263, 263, 263, 263, 268, 268, 268, 268, 284, 284, 284, 284, 286, 286, 286, 286, 308, 308, 308, 308, 314, 314, 314, 314, 324, 324, 324, 324, 332, 332, 332, 332, 366, 366, 366, 366, 366, 366, 366, 366, 382, 382, 382, 382, 386, 386, 386, 386, 450, 450, 450, 450, 455, 455, 455, 455, 466, 466, 466, 466, 474, 474, 474, 474, 504, 504, 504, 504, 512, 512, 512, 512, 597, 597, 597, 597, 601, 601, 601, 601, 619, 619, 619, 619, 625, 625, 625, 625, 641, 641, 641, 641, 654, 654, 654, 654, 680, 680, 680, 680, 712, 712, 712, 712, 738, 738, 738, 738, 740, 740, 740, 740]}, "dispersion_cm-1": {"(ζ, 0, 0)": {"ζ = 0": [0, 0, 0, 51, 70, 73, 75, 76, 77, 79, 79, 83, 83, 84, 88, 88, 89, "…", 733, 736, 743, 746, 753], "ζ = 1/4*": [25, 31, 41, 57, 68, 71, 73, 74, 76, 77, 82, 83, 84, 86, 88, "…", 731, 740, 743, 745, 752], "ζ = 1/2": [49, 49, 59, 59, 68, 68, 72, 72, 73, 73, 81, 81, 87, 87, 89, 89, 92, 92, 95, 95, 98, 98, 100, 100, 101, 101, 105, 105, 109, 109, "…", 718, 718, 730, 730, 730, 730, 744, 744, 747, 747]}, "(0, ζ, 0)": {"ζ = 0": [0, 0, 0, 51, 70, 73, 75, 76, 77, 77, 79, 83, 84, 87, 88, 89, 90, "…", 733, 733, 736, 746, 753], "ζ = 1/4*": [22, 26, 38, 59, 66, 66, 73, 74, 74, 76, 80, 81, 84, 84, 88, "…", 732, 734, 736, 747, 752], "ζ = 1/2": [45, 45, 49, 49, 69, 69, 72, 72, 76, 76, 80, 80, 82, 82, 83, 83, 88, 88, 90, 90, 95, 95, 99, 99, 105, 105, 109, 109, 113, 113, "…", 719, 719, 729, 729, 731, 731, 735, 735, 750, 750]}, "(0, 0, ζ)": {"ζ = 0": [0, 0, 0, 51, 70, 73, 75, 76, 77, 77, 79, 83, 84, 85, 88, 89, 90, "…", 733, 736, 740, 746, 753], "ζ = 1/4*": [27, 30, 44, 59, 71, 73, 75, 75, 75, 80, 81, 81, 83, 85, 87, "…", 734, 735, 743, 743, 752], "ζ = 1/2": [52, 52, 58, 58, 70, 70, 73, 73, 82, 82, 82, 82, 84, 84, 89, 89, 93, 93, 94, 94, 94, 94, 97, 97, 103, 103, 106, 106, 108, 108, "…", 720, 720, 731, 731, 734, 734, 738, 738, 748, 748]}}, "density_of_states": {"bin_width_cm-1": 40, "percent_of_modes": [0, 5, 10, 11, 11, 9, 5, 7, 5, 5, 1, 7, 3, 0, 2, 6, 4, 2, 4]}, "mean_frequency_cm-1": 319, "mean_frequency_by_element_cm-1": {"Sr": 139, "Ga": 250, "O": 418}, "debye_temperature_of_the_mean_frequency_K": 612, "widest_gap_cm-1": 55, "branch_groups": [{"branches": 152, "range_cm-1": [0, 421], "kinetic_energy_percent": {"O": 42, "Sr": 31, "Ga": 26}}, {"branches": 16, "range_cm-1": [435, 483], "kinetic_energy_percent": {"O": 83, "Ga": 17}}, {"branches": 8, "range_cm-1": [489, 534], "kinetic_energy_percent": {"O": 85, "Ga": 14}}, {"branches": 28, "range_cm-1": [589, 691], "kinetic_energy_percent": {"O": 87, "Ga": 13}}, {"branches": 12, "range_cm-1": [704, 753], "kinetic_energy_percent": {"O": 94}}], "zero_point_energy_meV_per_atom": 59.3, "vibrational_free_energy_meV_per_atom": {"50 K": 59, "100 K": 57, "200 K": 46, "298 K": 26, "600 K": -71, "1000 K": -255}, "vibrational_entropy_J_per_K_mol_atoms": {"50 K": 1.7, "100 K": 6.3, "200 K": 15.3, "298 K": 22.6, "600 K": 38.0, "1000 K": 50.2}, "isochoric_heat_capacity_J_per_K_mol_atoms": {"50 K": 3.9, "100 K": 9.6, "200 K": 16.5, "298 K": 19.9, "600 K": 23.4, "1000 K": 24.4}, "isochoric_specific_heat_at_298_K_J_per_g_K": 0.454, "mean_on_site_force_constant_N_per_m": {"Sr": 120, "Ga": 365, "O": 199}, "rms_displacement_along_one_axis_at_298_K_Å": {"Sr": 0.087, "Ga": 0.074, "O": 0.094}, "rms_displacement_along_one_axis_at_0_K_Å": {"Sr": 0.041, "Ga": 0.038, "O": 0.059}, "rms_displacement_by_axis_at_298_K_Å": {"Sr": {"a": 0.08, "b": 0.099, "c": 0.08}, "Ga": {"a": 0.077, "b": 0.07, "c": 0.074}, "O": {"a": 0.094, "b": 0.091, "c": 0.096}}}, "structure": {"cell": {"a": 9.647, "b": 10.71, "c": 9.982}, "sites": [["Sr", "8c", 0.0061, 0.2489, 0.0056], ["Sr", "8c", 0.2487, 0.2275, 0.2458], ["Ga", "8c", 0.0378, 0.0303, 0.7361], ["Ga", "8c", 0.2329, 0.5046, 0.9659], ["O", "8c", 0.0106, 0.6925, 0.7334], ["O", "8c", 0.0903, 0.0617, 0.3588], ["O", "8c", 0.1086, 0.5606, 0.3808], ["O", "8c", 0.1927, 0.068, 0.628], ["O", "8c", 0.2434, 0.6742, 0.9869]], "relaxed_in": "r²SCAN", "starting_structure": "a measured one from the Crystallography Open Database"}, "ground_state": {"method": "r²SCAN", "program": "dft", "energy_above_hull_meV_per_atom": 0, "magnetic_order": "none"}, "notes_on_the_results": {"notes": ["The optical frequencies at Γ are without the shift of the longitudinal modes, which takes none above the highest.", "The zone's boundary is listed only where a wave doubles the cell. The softest mode there has 46% of its kinetic energy on Sr, 33% on Ga and 20% on O, and moves the atoms mostly along a."]}, "run_times": {"this_property": ["r²SCAN single point, 247 runs: from 25 s (72 atoms, 16 k-points) to 2.5 min (144 atoms, 8 k-points) on 16 vCPUs, summing to 4.6 h.", "r²SCAN DFPT permittivity and Born charges with their ground state (72 atoms, 3×3×3 k-mesh, further k-points of its own for the field's response): 1.7 min on 16 vCPUs (AMD EPYC).", "phonopy, phonon spectrum and thermal properties from given force constants (72 atoms): 22 s on 4 vCPUs (AMD EPYC).", "phonopy, phonon density of states from given force constants (72 atoms): 6 s on 4 vCPUs (AMD EPYC).", "phonopy, phonon dispersion from given force constants (72 atoms): 4 s on 4 vCPUs (AMD EPYC).", "Together these used 74 vCPU-hours."]}}